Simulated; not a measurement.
{"formula": "MgScVO4", "space_group": "C2/m", "property": "altermagnetism and spin splitting", "method": {"name": "r²SCAN+U (U = 1 eV on V)", "program": "dft", "known_error": "Its classing of a given order agreed with a second analysis for all 137 antiferromagnets in our tests, so it is as sure as the calculated order and structure."}, "notes": ["The remaining notes are on the crystal's structure and ground state.", "In our tests on oxides, the gap in r²SCAN with a U missed measured ones by 0.5 eV on average, and was about as often too wide as too narrow.", "r²SCAN+U can choose the wrong magnetic order, or give one to a crystal that really has none.", "With a U, an order of the d orbitals can distort a crystal far more than it really does."], "values": {"is_altermagnet": false, "largest_spin_moment_within_a_sphere_μB": 1.55, "best_other_order_less_best_altermagnet_meV_per_magnetic_atom": -6.7}, "structure": {"cell": {"a": 10.541, "b": 5.994, "c": 6.14, "beta": 125.31}, "sites": [["Mg", "4i", 0.3772, 0, 0.6262], ["Sc", "2a", 0, 0, 0], ["Sc", "2c", 0, 0, 0.5], ["V", "4e", 0.25, 0.25, 0], ["O", "4i", 0.2448, 0, 0.2243], ["O", "4i", 0.2454, 0, 0.7703], ["O", "8j", 0.0131, 0.2353, 0.7622]], "relaxed_in": "r²SCAN+U (U = 1 eV on V)", "starting_structure": "a calculated one from the Alexandria database"}, "ground_state": {"method": "r²SCAN+U", "program": "dft", "energy_above_hull_meV_per_atom": 34, "magnetic_order": "antiferromagnetic"}, "notes_on_the_results": {"notes": ["In the calculated order, spins are parallel out to 3.00 Å, and opposed in all of the V–V pairs at 5.27 Å and in all at 5.30 Å. The real crystal's pattern can be another.", "It isn't an altermagnet, since a translation takes one spin's atoms to the other's, which makes the two spins' bands the same at every k-point. Of the orders that were searched, the best altermagnet lies 6.7 meV per V higher.", "The remaining notes are on the crystal's structure and ground state.", "The crystal's structure is within 0.1 Å of space group Imma.", "The crystal's relaxation began in space group Imma with 14 atoms in the primitive cell, and didn't keep that symmetry."]}}